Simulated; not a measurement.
{"step": "CO2* → CO* + O*", "covered_by": "CO*, 6 in the cell, or 5.7 a nm²", "face": "δ-Ni₂Si(100)", "about": "Part of a network of reactions for the thermal atomic layer deposition of Ni2Si on itself. The slab was cut from the crystal at rev-vdW-DF2's lattice (a = 5.016, b = 3.715, c = 7.040 Å), and is 6.9 Å thick, with its lowest 44% of atoms held and Ni outermost. In rev-vdW-DF2 it had the lowest surface energy, by only 1 to 3%, of 57 endings of 9 low-index faces that aren't polar, each in its smallest cell, at chemical potentials midway between those of the film's equilibria with its two neighbouring solids. In rev-vdW-DF2's tests of this slab with Cl, CO and an adatom, a finer k-mesh than the energies' moved an energy of adsorption by up to 0.007 eV (0.5%), a wider cell (where the site was the same) by 0.009 eV (0.7%), and more held layers by 0.07 eV (5.0%), where the percentages are of those energies' mean size. The film is taken to be this form of the crystal, though it may grow in another, or be amorphous.", "method": "Plane-wave PAW DFT in our DFT code. rev-vdW-DF2 made the structures and vibrations, from starts that learned potentials proposed, and r²SCAN+rVV10, optB88-vdW and RPBE are single points on those structures. optB88-vdW is close kin to rev-vdW-DF2, so their agreement shows little. RPBE has no dispersion, so it binds large fragments too weakly, to the slab and to each other. A star marks what is adsorbed. Energies are electronic, with no zero-point energy unless they say so. PET-MAD ran with D3 dispersion. The slab is Ni48Si24, with its lowest 32 atoms held, in a cell of 1.05 nm² by 22.5 Å, with a dipole correction. Its k-mesh is 2×2 shifted for structures and 3×3 for energies, which are extrapolated from a Gaussian smearing of 0.2 eV. Each energy had a search for lower electronic states. rev-vdW-DF2's also tested for a magnet, and the other methods have spin only where it found one. In a bond or a structure the slab's atoms are marked (s) and the layer's (l), and z is from the slab's highest atom under the layer alone. Atoms count as bonded within 1.22 times the sum of their covalent radii plus 0.1 Å, and hollows of different stacking aren't told apart. Wavenumbers are with the slab held still, so by the reduced mass the stretch of a bond to one of its atoms is too low, by up to about half where that atom is much the lighter. The layer is held still too, so the stretch of a heavy atom's bond to one of its light atoms can be several times too low. The layer's copies are spectators, and whatever the equation names is added to them. Every structure has that same count, which stay whole on the slab but are arranged anew, and its energy is taken against the layer alone, as its own search arranged it, which needn't be the lowest way. What is added can squeeze the spectators into the rest of a small cell, which can cost more than on a wide face at this coverage. Only a metal atom that is added, bare or in a complex, may bond to spectators, and not if one of its ligands is their like. Any other bond to one counts as another species, and so as another step. Whether such a layer would form, or last at a process's temperature, isn't tested here. Each reactant and product is at its lowest found, in a cell of its own with the whole layer.", "the_layer_alone_in_rev-vdW-DF2": {"copies_by_their_bonds": {"C to 1 Ni": 6}}, "search": "The learned potential PET-MAD began 18 scans and 40 guesses with the bonds half made, tried tops in 112 further arrangements of the spectators, and refined the lowest. DFT tried 3 of its lowest paths, and a lower one may exist. Moves between sites, of the spectators too, are taken to be faster than the step.", "known_errors": ["Against 15 barriers of small molecules on Ru, Rh, Ir and NiAl, derived from measurements (three are those of functionals that match molecular beams, one of them RPBE), the mean absolute error was 0.41 eV (46% of the mean size) in rev-vdW-DF2, 0.50 (55%) in r²SCAN+rVV10, 0.35 (39%) in optB88-vdW and 0.16 (18%) in RPBE. On average rev-vdW-DF2 put the 7 from the gas 0.56 eV (77%) too low, the 5 splittings on the surface 0.29 eV (31%) too low and the 3 recombinations 0.28 eV (22%) too high. In rev-vdW-DF2, 29 differences between them of over 0.2 eV (0.87 on average) were 58% off, and 86% had the right sign. So rev-vdW-DF2 missed our pass mark (0.2 eV and 25%, with differences under 50% off and 85% right in sign). RPBE met it. Trends between faces are barely tested. No measured case had a halogen, a precursor or a large ligand, or was on Mo or a silicide.", "That check is of clean faces. Among spectators only two values were checked, water's binding among O on Ru and CO's barrier to burning among O on Rh (with 0.44 of a layer, against the measured 0.5), and the mean absolute error was 0.18 eV (20% of the mean size) in rev-vdW-DF2, 0.33 (37%) in r²SCAN+rVV10, 0.18 (21%) in optB88-vdW and 0.27 (30%) in RPBE. These are too few for a pass.", "A lower arrangement may exist. A fragment that is no step's reactant has seldom had such a start.", "Of 161 random states and tops on covered faces, a search twice as long from another seed found one lower by over 0.1 eV for 29 (18%), by 1.12 eV at most, and only a higher one for 25. It found one for 1 of the 2 that had none.", "In 14 random cases with no spin in the narrower cells, VASP's r²SCAN+rVV10 gave the saddles' heights over their two ends within 0.008 eV of this program's on average (1.0% of their mean size), and 0.04 eV at worst."], "outcome": "The top is a saddle that was converged on DFT's forces, with a negative curvature along its mode. DFT relaxations from its two sides gave the structures before and after it. Those could stop at 0.05 eV/Å, so either may be a shelf and no true minimum.", "top_above_the_reactants_eV": {"covered": {"rev-vdW-DF2": 0.67, "r²SCAN+rVV10": 0.62, "optB88-vdW": 0.72, "RPBE": 1.06, "range": "0.44 eV, 57% of their mean size (0.10 eV without RPBE)"}, "clean": {"rev-vdW-DF2": 0.53, "r²SCAN+rVV10": 0.63, "optB88-vdW": 0.45, "RPBE": 0.59}}, "top_above_the_free_molecule_eV": {"covered": {"rev-vdW-DF2": 0.41, "r²SCAN+rVV10": 0.31, "optB88-vdW": 0.37, "RPBE": 1.22, "range": "0.91 eV, 158% of their mean size (0.10 eV without RPBE)", "signs": "agree"}, "clean": {"rev-vdW-DF2": 0.11, "r²SCAN+rVV10": -0.02, "optB88-vdW": 0.07, "RPBE": 0.81}}, "top_above_the_products_eV": {"covered": {"rev-vdW-DF2": 1.34, "r²SCAN+rVV10": 1.51, "optB88-vdW": 1.42, "RPBE": 1.37, "range": "0.17 eV, 12% of their mean size (0.17 eV without RPBE)"}, "clean": {"rev-vdW-DF2": 1.44, "r²SCAN+rVV10": 1.59, "optB88-vdW": 1.45, "RPBE": 1.56}}, "reaction_energy_eV": {"covered": {"rev-vdW-DF2": -0.67, "r²SCAN+rVV10": -0.88, "optB88-vdW": -0.7, "RPBE": -0.31, "range": "0.57 eV, 89% of their mean size (0.21 eV without RPBE)", "signs": "agree"}, "clean": {"rev-vdW-DF2": -0.92, "r²SCAN+rVV10": -0.96, "optB88-vdW": -1.0, "RPBE": -0.97}}, "rise_of_the_top_from_the_clean_face_eV": {"rev-vdW-DF2": 0.3, "r²SCAN+rVV10": 0.33, "optB88-vdW": 0.3, "RPBE": 0.41, "range": "0.11 eV, 33% of their mean size (0.03 eV without RPBE)", "signs": "agree"}, "rates": {"about": "By transition-state theory, at kT/h over the highest in free energy of the top and the two sides, with no tunnelling, diffusion or count of equivalent paths. Where two fragments meet, a constant is per site, and is to be multiplied by both coverages. The adsorbate's atoms vibrate harmonically on a rigid slab, with imaginary modes and those under 50 cm⁻¹ raised to that, which understates the entropy of what is loosely bound. They leave out the layer's own vibrations and the entropy of its arrangements.", "°C": [200, 300, 400], "forward": {"rev-vdW-DF2_zero_point_change_to_the_top_eV": -0.07, "rev-vdW-DF2_prefactor_over_the_top_at_300_°C_per_s": "1.0e+11", "log10_rate_constant_per_s": {"rev-vdW-DF2": [4.6, 5.8, 6.5], "r²SCAN+rVV10": [5.1, 6.1, 6.9], "optB88-vdW": [4.0, 5.3, 6.1], "RPBE": [0.5, 2.3, 3.6], "range": [4.6, 3.8, 3.3], "range_without_RPBE": [1.1, 0.8, 0.8]}}, "backward": {"rev-vdW-DF2_zero_point_change_to_the_top_eV": -0.03, "rev-vdW-DF2_prefactor_over_the_top_at_300_°C_per_s": "4.6e+12", "log10_rate_constant_per_s": {"rev-vdW-DF2": [-1.3, 1.2, 2.9], "r²SCAN+rVV10": [-3.1, -0.3, 1.7], "optB88-vdW": [-2.1, 0.5, 2.3], "RPBE": [-1.6, 0.9, 2.7], "range": [1.8, 1.5, 1.2], "range_without_RPBE": [1.8, 1.5, 1.2]}}, "from_the_gas": {"about": "Of an ideal gas that is trapped at every collision, and then either leaves or takes this step, on 15 sites a nm². It assumes a free way to where the path begins, which may be a ready hole in the layer, so the real chance may be orders of magnitude lower.", "collisions_per_site_and_s_at_10_Pa": [12000.0, 11000.0, 10000.0], "log10_chance_per_collision_if_the_way_in_is_free": {"rev-vdW-DF2": [-7.0, -6.2, -5.6], "r²SCAN+rVV10": [-5.8, -5.2, -4.8], "optB88-vdW": [-6.5, -5.8, -5.2], "RPBE": [-15.5, -13.2, -11.6], "range": [9.7, 8.0, 6.8], "range_without_RPBE": [1.2, 1.0, 0.8]}}}, "in_rev-vdW-DF2": {"apart": {"CO2*": "it lies clear of the slab", "CO*": "C to 1 Ni", "O*": "O to 1 Ni and 1 Si"}, "along_the_path": {"before": {"eV_against_the_top_on_the_structures_mesh": -0.21, "parting_O1–C2_Å": 1.37, "bonded": "O to 1 Si; C to 1 Ni"}, "top": {"eV_against_the_top_on_the_structures_mesh": 0.0, "parting_O1–C2_Å": 1.67, "bonded": "O to 1 Si; C to 1 Ni"}, "after": {"eV_against_the_top_on_the_structures_mesh": -1.03, "parting_O1–C2_Å": 2.92, "bonded": "O to 1 Ni and 1 Si; C to 1 Ni"}}, "at_the_top": {"bonds_to_the_slab_Å": {"O1–Si(s)": [1.67], "C2–Ni(s)": [1.92]}, "own_bonds_Å": {"O1–C2": 1.67, "C2–O3": 1.17}, "bader_charge_e": -1.22, "bader_charges_e": {"O1": -1.21, "C2": 1.09, "O3": -1.09}, "work_function_eV": {"the_layer_alone": 5.7, "with_it": 6.03}, "wavenumbers_cm-1": "439i 45 141 155 269 424 466 727 1847", "to_the_nearest_spectators_Å": ["O3–C(l) 3.34", "O1–C(l) 3.70", "C2–C(l) 3.75"], "structure_Å": "O1 0.00 0.00 0.87; C2 -1.13 -1.19 1.17; O3 -1.33 -1.40 2.30; Si(s) -0.11 -0.12 -0.79; Ni(s) -1.70 -1.79 -0.57; C(l) -3.60 -3.79 1.75; C(l) 2.53 2.67 1.26; C(l) -4.17 1.00 1.35"}}, "notes": ["CO2* is bound differently on the clean face (O to 1 Ni (×2); C to 1 Ni), so the two faces' values are of unlike states.", "In RPBE the reactant lies above the free molecule at this structure, so barriers and rates from that state mean little there."], "run_times": ["a search for a fragment's layers with the learned potential PET-MAD (112 atoms): 4,357 s on 16 vCPUs (AMD EPYC).", "anneals by molecular dynamics, and relaxations with a learned potential, and not DFT (84 atoms): 110 s on one shared H100.", "relaxations with a learned potential, and not DFT (84 atoms): 2 s on one shared H100.", "rev-vdW-DF2 relaxation of a slab in our DFT code, 5 runs (84 atoms): 57 to 246 s each on 16 vCPUs (AMD EPYC).", "rev-vdW-DF2 single point on a slab in our DFT code, with a search for lower electronic states, 3 runs (84 to 87 atoms): 34 to 335 s each on 16 vCPUs (AMD EPYC).", "a search for a fragment's poses with the learned potential PET-MAD (75 atoms): 418 s on 16 vCPUs (AMD EPYC).", "a search for a step's saddles with the learned potential PET-MAD, 2 runs (75 to 87 atoms): 1,481 to 1,556 s each on 16 vCPUs (AMD EPYC, Intel Xeon).", "a search for a fragment's poses among spectators with the learned potential PET-MAD (87 atoms): 317 s on 16 vCPUs (AMD EPYC).", "rev-vdW-DF2 search for a saddle and its ends in our DFT code, with the learned potential PET-MAD choosing the steps (87 atoms): 1,197 s on 16 vCPUs (Intel Xeon).", "r²SCAN+rVV10 single point on a slab in our DFT code, with a search for lower electronic states, 2 runs (84 to 87 atoms): 208 to 324 s each on 16 vCPUs (AMD EPYC, Intel Xeon).", "optB88-vdW single point on a slab in our DFT code, with a search for lower electronic states, 2 runs (84 to 87 atoms): 62 to 140 s each on 16 vCPUs (AMD EPYC, Intel Xeon).", "RPBE single point on a slab in our DFT code, with a search for lower electronic states, 2 runs (84 to 87 atoms): 27 to 42 s each on 16 vCPUs (AMD EPYC).", "rev-vdW-DF2 force constants of an adsorbate by finite differences in our DFT code (87 atoms): 394 s on 16 vCPUs (Intel Xeon)."]}